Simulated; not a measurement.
{"formula": "Ba2ZnSb2", "space_group": "Ibam", "property": "point defect", "of": {"defect": "Zn vacancy"}, "method": {"name": "HSE06 supercell at one k-point, with the atoms held where r²SCAN+rVV10 left them after a search in PBEsol, and corrected for its size", "program": "VASP 6.6.1, with our DFT code for the band gap and the permittivities, and pydefect 0.10.1 for the correction", "known_error": "This sort of defect wasn't checked systematically, but donors' levels deeper than 0.1 eV were 0.3 eV from measured ones on average, and anion vacancies' 0.5 eV."}, "notes": ["Charges from +4 to −2 were calculated, in a supercell of 50 atoms whose images lie 13.1 Å apart. There, at one mean-value k-point, away from Γ, VASP relaxed 16 defect structures with PBEsol, and then, with r²SCAN+rVV10, the best at each charge that the defect held. A relaxation stops, often at its first step in the second functional, once it is predicted to gain under 4 meV more in the first or 8 meV in the second, and that gain is counted. One that runs out of steps may have up to 50 meV left. The size correction (after Kumagai and Oba) uses a static permittivity of 16 to 23 by axis.", "At a charge of 0 or above, the vacancy's holes can bond the anions around it in many ways. So further starting structures brought those anions together, or moved one towards the empty site. The most promising new structures, if any, were also relaxed in r²SCAN+rVV10, and count where it finds them clearly lower. A still lower one isn't ruled out.", "A shallow level's depth isn't the hybrid's own, since the model takes its mass and permittivity from the study in r²SCAN.", "The remaining notes are on the crystal's structure and ground state.", "Without spin–orbit coupling, a narrow gap in r²SCAN+rVV10 of a compound of Sb, Te, Hg or Tl can be too wide as well as too narrow.", "With spin–orbit coupling a gap in r²SCAN+rVV10 is usually too narrow, so it needn't be nearer the real one than the gap without."], "caution": "Some of these results are doubtful; see the notes after them.", "values": {"host_band_gap_eV": 0.8, "stable_charges": [0, -1, -2], "transition_levels": [{"charges": "0/-1", "above_valence_band_eV": 0.02, "below_conduction_band_eV": 0.78, "kind": "shallow acceptor"}, {"charges": "-1/-2", "above_valence_band_eV": 0.07, "below_conduction_band_eV": 0.72, "kind": "shallow acceptor"}]}, "structure": {"cell": {"a": 7.197, "b": 14.161, "c": 6.966}, "sites": [["Ba", "8j", 0.2038, 0.3632, 0], ["Zn", "4a", 0, 0, 0.25], ["Sb", "8j", 0.2054, 0.1104, 0]], "relaxed_in": "r²SCAN+rVV10", "starting_structure": "a measured one from the Crystallography Open Database"}, "ground_state": {"method": "r²SCAN+rVV10", "program": "our DFT code", "energy_above_hull_meV_per_atom": 0, "magnetic_order": "none"}, "notes_on_the_results": {"notes": ["VASP then ran HSE06 on two of the defect's structures and on the perfect cell, with the atoms held. Those are the states that were stable in r²SCAN or might become so, and the hybrid hasn't tested any other charge. The valence-band top is the perfect cell's highest level, moved by r²SCAN's step from its k-point to the true top, and the gap of 0.8 eV is HSE06's by our DFT code. These values leave out spin–orbit coupling, which narrows the ground state's gap by 0.20 eV.", "As the Fermi level rises through the gap, the defect's charge goes from 0 to −1, then −2. (0/−1) is shallow: no deeper state of its hole was found, and a hydrogen-like model with a calculated band mass of 0.47 free-electron masses binds it by roughly 0.019 eV. (−1/−2) is shallow: no deeper state of its hole was found, and a hydrogen-like model with a calculated band mass of 0.47 free-electron masses binds it by roughly 0.075 eV. No positive state was found to be stable in the gap.", "Counting from the valence-band top, the study from r²SCAN+rVV10's energies, in the same gap, has (0/−1) shallow, about 0.019 eV from the valence-band top by a hydrogen-like model; (−1/−2) shallow, about 0.075 eV from the valence-band top by a hydrogen-like model.", "At a charge of −2, its 4 nearest Sb (at first 2.77 Å away) move about 0.2 Å outwards, and its 4 nearest Ba (at first 3.37 Å away) move about 0.25 Å inwards.", "In HSE06 some of the charge is in a band at a charge of −1, so that state is left out.", "These further numbers aren't settled. A state at a charge of −1 isn't counted, since some of the charge is in a band. If it is counted, then by HSE06's own states, at −1 and −2, (−1/−2) lies 0.23 eV above the valence-band top. The energy of so spread a hole depends on the cell. At its one k-point, the perfect crystal's highest filled level lies 0.14 eV below the valence-band top, and the hole gains up to 0.07 eV by exchange with itself."]}, "run_times": {"this_property": ["Our DFT code, r²SCAN single point, 2 runs (10 atoms): 12 s (32 k-points) and 15 s (128 k-points) on 4 vCPUs (AMD EPYC).", "Our DFT code, r²SCAN single point with band energies (10 atoms, 72 k-points, bands at 80 k-points): 10 s on 16 vCPUs (AMD EPYC).", "Our DFT code, r²SCAN single point with band energies, 2 runs (10 atoms): 9 s (48 k-points, bands at 4 k-points) and 18 s (72 k-points, bands at 22 k-points) on 4 vCPUs.", "Our DFT code, HSE06 single point with band energies (10 atoms, 48 k-points, bands at 2 k-points): 3.6 min on 16 vCPUs (AMD EPYC).", "Our DFT code, r²SCAN DFPT Γ-point phonons, permittivity and Born charges with their ground state (10 atoms, 128 k-points, further k-points of its own for the field's response): 8.3 min on 4 vCPUs (Intel Xeon 6975P-C).", "pydefect, finite-size charge corrections, 15 runs: 2 to 3 s each on 4 vCPUs, summing to 37 s.", "Its runs, timed or not, include those on the perfect crystal, and the semilocal search for the defect's structures."]}}